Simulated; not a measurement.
{"formula": "BaAlRuO6", "space_group": "P312", "property": "infrared spectrum", "method": {"name": "r²SCAN, from the harmonic vibrations at Γ and the Born charges, with those charges from Berry phases, and with the electronic permittivity in HSE06", "program": "dft", "known_error": "In our tests of r²SCAN on 200 measured infrared and Raman lines of 41 crystals, half of the frequencies were within 1.6% and nine in ten within 7%, soft ones worst, but no intensity was compared with a measurement; none of those tests was on a magnet."}, "notes": ["In our tests HSE06's electronic permittivity was 5% below the measured one in MnO, and 7 to 25% below PBEsol+U's in four oxides.", "By symmetry, the optical modes are 3A1, seen in Raman spectra alone; 5A2, seen in infrared spectra alone; and 8E, seen in both Raman and infrared spectra.", "Only a few kinds of bond are examined in naming a mode's motion, so it may also stretch others.", "The magnetic order has less symmetry than the atoms, and the modes are averaged over its domains, so any splitting that it causes is left out.", "The lines are at their harmonic, transverse frequencies. Stability away from Γ wasn't calculated. Intensities are areas, averaged over directions and for a mole of the formula as it's written. A relative one has the largest as 100, and is null where symmetry forbids the line. Brackets give the direction of the field that is absorbed. Only the main shares of the kinetic energy are given.", "The remaining notes are on the crystal's structure and ground state.", "r²SCAN can choose the wrong magnetic order, or give one to a crystal that really has none."], "caution": "The crystal's structure or ground state is in some doubt; see the notes after the results.", "values": {"infrared_active_lines": 13, "strongest_line_cm-1": 513, "its_intensity_km_per_mol": 2519, "total_intensity_km_per_mol": 7078, "highest_polar_longitudinal_frequency_cm-1": 748, "lines": [{"frequency_cm-1": 86, "symmetry": "E (⊥ c)", "relative_intensity": 8, "raman_active": true, "kinetic_energy": "Ba 61%, O 18%, Ru 16%"}, {"frequency_cm-1": 89, "symmetry": "A2 (∥ c)", "relative_intensity": 6, "raman_active": false, "kinetic_energy": "Ba 50%, O 40%"}, {"frequency_cm-1": 190, "symmetry": "E (⊥ c)", "relative_intensity": 0, "raman_active": true, "kinetic_energy": "O 99%"}, {"frequency_cm-1": 205, "symmetry": "A1", "relative_intensity": null, "raman_active": true, "kinetic_energy": "O 100%"}, {"frequency_cm-1": 210, "symmetry": "A2 (∥ c)", "relative_intensity": 5, "raman_active": false, "kinetic_energy": "Al 49%, Ru 36%"}, {"frequency_cm-1": 223, "symmetry": "A2 (∥ c)", "relative_intensity": 2, "raman_active": false, "kinetic_energy": "O 75%"}, {"frequency_cm-1": 317, "symmetry": "E (⊥ c)", "relative_intensity": 19, "raman_active": true, "kinetic_energy": "O 87%"}, {"frequency_cm-1": 395, "symmetry": "E (⊥ c)", "relative_intensity": 3, "raman_active": true, "kinetic_energy": "Al 43%, O 30%, Ru 27%"}, {"frequency_cm-1": 443, "symmetry": "E (⊥ c)", "relative_intensity": 39, "raman_active": true, "kinetic_energy": "O 79%, Al 20%"}, {"frequency_cm-1": 513, "symmetry": "E (⊥ c)", "relative_intensity": 100, "raman_active": true, "kinetic_energy": "O 85%", "motion": "stretches Ru–O"}, {"frequency_cm-1": 574, "symmetry": "A2 (∥ c)", "relative_intensity": 8, "raman_active": false, "kinetic_energy": "O 61%, Al 35%", "motion": "stretches Al–O"}, {"frequency_cm-1": 576, "symmetry": "E (⊥ c)", "relative_intensity": 48, "raman_active": true, "kinetic_energy": "O 89%", "motion": "stretches Ru–O and Al–O"}, {"frequency_cm-1": 650, "symmetry": "A1", "relative_intensity": null, "raman_active": true, "kinetic_energy": "O 100%", "motion": "stretches Al–O"}, {"frequency_cm-1": 677, "symmetry": "E (⊥ c)", "relative_intensity": 13, "raman_active": true, "kinetic_energy": "O 86%", "motion": "stretches Ru–O and Al–O"}, {"frequency_cm-1": 682, "symmetry": "A2 (∥ c)", "relative_intensity": 31, "raman_active": false, "kinetic_energy": "O 83%", "motion": "stretches Ru–O"}, {"frequency_cm-1": 747, "symmetry": "A1", "relative_intensity": null, "raman_active": true, "kinetic_energy": "O 100%", "motion": "stretches Ru–O"}]}, "structure": {"cell": {"a": 5.073, "c": 5.644}, "sites": [["Ba", "1a", 0, 0, 0], ["Al", "1d", "1/3", "2/3", 0.5], ["Ru", "1f", "2/3", "1/3", 0.5], ["O", "6l", 0.411, 0.0017, 0.6932]], "relaxed_in": "r²SCAN", "starting_structure": "a calculated one from the Alexandria database"}, "ground_state": {"method": "r²SCAN", "program": "dft", "energy_above_hull_meV_per_atom": 95, "magnetic_order": "antiferromagnetic"}, "notes_on_the_results": {"notes": ["The Born charges, as means over directions and each element's atoms, are 3.06 for Ba, 2.99 for Al, 4.93 for Ru and −1.83 for O. A line's dipole needn't follow from the mean Born charges, since their principal values run from 0.48 to 4.25 for Al and from −3.26 to −0.90 for O.", "The remaining notes are on the crystal's structure and ground state.", "Without a U, the gap in r²SCAN of a compound with moments on an open d shell can be several times too narrow.", "The ground state leaves out spin–orbit coupling, which is strong on Ru, and can change or remove the moments, and with them the order and any gap."]}, "run_times": {"this_property": ["r²SCAN finite-difference Γ-point phonons with their ground state (18 atoms, 144 k-points, spin-polarised): 10 min on 16 vCPUs (Intel Xeon).", "r²SCAN single point with Berry-phase polarisation, 28 runs (18 atoms, 8×8×8 k-mesh, spin-polarised): 88 s to 3.3 min each on 16 vCPUs (Intel Xeon), summing to 65 min.", "HSE06 single point (18 atoms, 36 k-points, spin-polarised): 73 s on 16 vCPUs (Intel Xeon).", "HSE06 DFPT permittivity and Born charges with their ground state (18 atoms, 36 k-points, further k-points of its own for the field's response, spin-polarised): 8.4 min on 32 vCPUs (Intel Xeon).", "Together these used 25 vCPU-hours."]}}